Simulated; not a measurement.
{"formula": "MnTiSnO6", "space_group": "P4_2nm", "property": "dielectric response", "method": {"name": "r²SCAN+U (U = 1.7 eV on Mn and 1.4 eV on Ti) finite displacements for the vibrations and the Born charges, by forces and Berry phases, and HSE06 perturbation theory for the electronic permittivity, at 0 K, in its magnetic order", "program": "dft", "known_error": "In our tests of this method on magnetic insulators in which HSE06 gave a value, most of them with a U, the electronic permittivity was typically 5% from the measured one (12 crystals, whose mean errors reached 10%), and the static one typically 7% (15, many measured at room temperature, whose mean errors reached 21%)."}, "notes": ["Perturbation theory here doesn't take r²SCAN with spin, so the electronic permittivity is HSE06's, on the same structure.", "The indices and the reflectance, at normal incidence, hold well below the gap and above the vibrations, and the polarisability is by Clausius and Mossotti's relation. A single permittivity is a mean over directions, and the single index and the reflectance follow from the mean electronic permittivity. The principal indices are listed lowest first, and the birefringence is their spread.", "Tensors have x along a and y in the plane of a and b, and a Born tensor is that of the atom at its site's listed position, with a row for each direction of the field. An element's sites are numbered in the structure's order.", "The listed frequencies are harmonic, at Γ and transverse, with each degenerate set given once. Stability away from Γ wasn't calculated.", "The static permittivity is for a cell that keeps its shape, so it leaves out any part from a piezoelectric strain.", "The values leave out spin–orbit coupling.", "The remaining notes are on the crystal's structure and ground state.", "In our tests on oxides, the gap in r²SCAN with a U missed measured ones by 0.5 eV on average, and was about as often too wide as too narrow.", "r²SCAN+U can choose the wrong magnetic order, or give one to a crystal that really has none."], "caution": "Some of these results are doubtful; see the notes after them.", "structure": {"cell": {"a": 4.589, "c": 9.057}, "sites": [["Mn", "2a", 0, 0, 0], ["Ti", "2a", 0, 0, 0.333], ["Sn", "2a", 0, 0, 0.6662], ["O", "4c", 0.1846, 0.1846, 0.1633], ["O", "4c", 0.1959, 0.1959, 0.8431], ["O", "4c", 0.2052, 0.2052, 0.4931]], "relaxed_in": "r²SCAN+U (U = 1.7 eV on Mn and 1.4 eV on Ti)", "starting_structure": "a calculated one from the Alexandria database"}, "values": {"static_permittivity": 24.6, "electronic_permittivity": 5.87, "ionic_permittivity": 18.8, "refractive_index": 2.42, "principal_refractive_indices": [2.368, 2.368, 2.528], "birefringence": 0.16, "reflectance_below_the_gap": 0.173, "electronic_polarisability_Å3_per_formula_unit": 14.1, "static_permittivity_tensor": [[25.9, 0, 0], [0, 25.9, 0], [0, 0, 22.1]], "electronic_permittivity_tensor": [[5.61, 0, 0], [0, 5.61, 0], [0, 0, 6.39]], "born_charges_e": [{"site": "Mn", "mean": 4.78, "tensor": [[4.55, -1.05, 0], [-1.05, 4.55, 0], [0, 0, 5.26]]}, {"site": "Ti", "mean": 6.26, "tensor": [[5.96, -0.86, 0], [-0.86, 5.96, 0], [0, 0, 6.86]]}, {"site": "Sn", "mean": 4.75, "tensor": [[4.64, -0.66, 0], [-0.66, 4.64, 0], [0, 0, 4.98]]}, {"site": "O1", "mean": -2.58, "tensor": [[-2.13, -0.92, -0.04], [-0.92, -2.13, -0.04], [-0.01, -0.01, -3.5]]}, {"site": "O2", "mean": -2.59, "tensor": [[-2.62, -1.42, 0.43], [-1.42, -2.62, 0.43], [0.53, 0.53, -2.53]]}, {"site": "O3", "mean": -2.72, "tensor": [[-2.83, -1.64, -0.57], [-1.64, -2.83, -0.57], [-0.42, -0.42, -2.52]]}], "infrared_active_frequencies_cm-1": [109, 159, 226, 271, 289, 302, 316, 348, 363, 369, 421, 446, 477, 504, 522, 538, 538, 585, 611, 619, 716, 748], "permittivity_that_each_adds": [0.01, 0.03, 2.03, 7.2, 0.08, 0.04, 0.11, 0.73, 2.73, 1.06, 0.12, 2.38, 0.0, 1.09, 0.13, 0.45, 0.01, 0.0, 0.57, 0.0, 0.0, 0.0], "other_optical_frequencies_cm-1": [131, 170, 209, 262, 295, 338, 346, 388, 417, 508, 599, 622, 687, 724, 787], "highest_polar_longitudinal_frequency_cm-1": 792}, "ground_state": {"method": "r²SCAN+U", "program": "dft", "energy_above_hull_meV_per_atom": 44, "magnetic_order": "antiferromagnetic"}, "notes_on_the_results": {"notes": ["Of the 18.8 that the ions add to the mean permittivity, 7.20 comes from the vibration at 271 cm⁻¹ (kinetic energy 70% Ti and 28% O), 2.73 from that at 363 cm⁻¹ (67% Ti and 22% O) and 2.38 from that at 446 cm⁻¹ (58% Mn and 41% O). The lowest vibration that adds 0.1 or more is at 226 cm⁻¹ (49% Sn and 40% O), and adds 2.03. The polar vibrations' mean frequency, weighted by what each adds and taken over inverse squares, is 310 cm⁻¹.", "The lowest optical vibration's kinetic energy is 65% Sn and 29% Ti, and the highest one's 100% O.", "Where the gap without exact exchange is narrow or closed, as it is here, HSE06's electronic permittivity can be far off.", "For comparison, the crystal was relaxed again and calculated wholly in PBEsol, with a U of 3.9 eV on Mn. Its volume there is the same. Its gap on the k-mesh is then 0.89 eV. That gives a mean electronic permittivity of 7.43 and a static one of 27.0, with the lowest vibration at 100 cm⁻¹. That relaxation, and any run in PBEsol with phonons or Berry phases, count in this record's times, but not in its values."]}, "run_times": {"this_property": ["r²SCAN+U finite-difference Γ-point phonons with their ground state (36 atoms, 75 k-points, spin-polarised): 10 min on 16 vCPUs (AMD EPYC).", "r²SCAN+U single point with Berry-phase polarisation, 22 runs (36 atoms, 6×6×6 k-mesh, spin-polarised): 30 s to 4.6 min each on 16 vCPUs, summing to 49 min.", "HSE06 single point (36 atoms, 32 k-points, spin-polarised): 84 s on 16 vCPUs (AMD EPYC).", "HSE06 DFPT permittivity and Born charges with their ground state (36 atoms, 32 k-points, further k-points of its own for the field's response, spin-polarised): 10 min on 32 vCPUs (AMD EPYC).", "PBEsol+U single point (36 atoms, 32 k-points, spin-polarised): 27 s on 4 vCPUs (AMD EPYC).", "PBEsol+U single point, 2 runs (36 atoms, spin-polarised): 19 s (128 k-points) and 19 s (100 k-points) on 16 vCPUs (AMD EPYC).", "PBEsol+U relaxation (36 atoms, 75 k-points, spin-polarised, 6 steps): 26 s on 16 vCPUs (AMD EPYC).", "PBEsol+U single point with band energies, 2 runs (36 atoms, 100 k-points, spin-polarised): 11 s (bands at 3 k-points) and 32 s (bands at 38 k-points) on 16 vCPUs (AMD EPYC).", "PBEsol+U DFPT Γ-point phonons, permittivity and Born charges with their ground state (36 atoms, 75 k-points, further k-points of its own for the field's response, spin-polarised): 4.4 min on 16 vCPUs (AMD EPYC).", "Together these used 23 vCPU-hours."]}}